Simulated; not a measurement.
{"formula": "Zr3InN", "space_group": "P4/mbm", "property": "electric field gradients and quadrupole couplings", "method": {"name": "r²SCAN", "program": "dft", "known_error": "In our tests on 74 crystals, 83 quadrupole couplings of various elements lay typically 10% from the measured ones, and within 25% four times in five, though small ones can be far off."}, "notes": ["The gradients are for atoms at rest. Vzz is the tensor's principal value of largest size. A coupling is the size of eQVzz/h, for the isotope's tabulated quadrupole moment Q (Stone, IAEA, INDC(NDS)-0833, 2021). A site's number counts its element's sites in the structure's order.", "Spin–orbit coupling is left out, which can move the gradients at and beside In. In our tests it moved some heavy elements' by next to nothing, and Bi's in Bi₂Se₃ by over half."], "caution": "Some of these results are doubtful; see the notes after them.", "values": {"sites": {"Zr1": {"Vzz_1e21_V_per_m2": -7.73, "asymmetry": 0.0, "isotope": "91Zr", "quadrupole_coupling_size_MHz": 32.9, "highest_NQR_line_MHz": 9.87}, "Zr2": {"Vzz_1e21_V_per_m2": -15.3, "asymmetry": 0.29, "isotope": "91Zr", "quadrupole_coupling_size_MHz": 65.1, "highest_NQR_line_MHz": 19.2}, "In": {"Vzz_1e21_V_per_m2": -7.23, "asymmetry": 0.82, "Vzz_axis": "at right angles to c", "isotope": "115In", "quadrupole_coupling_size_MHz": 135, "highest_NQR_line_MHz": 21.2}, "N": {"Vzz_1e21_V_per_m2": 2.76, "asymmetry": 0.0, "isotope": "14N", "quadrupole_coupling_size_MHz": 1.36, "highest_NQR_line_MHz": 1.02}}}, "structure": {"cell": {"a": 6.199, "c": 4.781}, "sites": [["Zr", "2a", 0, 0, 0], ["Zr", "4h", 0.2066, 0.7066, 0.5], ["In", "2d", 0, 0.5, 0], ["N", "2b", 0, 0, 0.5]], "relaxed_in": "r²SCAN", "starting_structure": "a calculated one from the Alexandria database"}, "ground_state": {"method": "r²SCAN", "program": "dft", "energy_above_hull_meV_per_atom": 67, "magnetic_order": "none"}, "notes_on_the_results": {"notes": ["By Löwdin's projections, In's p orbital along the axis of Vzz holds 0.93 electrons, and the two across it 0.87 each on average. These counts move charge from anions to cations, so they compare only between sites with like neighbours, and to about 0.03 electron. In our tests an imbalance of under 0.2 electron followed the gradient poorly.", "At Zr1, Zr2 and N, a coarser mesh of k-points may change the gradient by up to a quarter, or by 0.04 × 10²¹ V/m² where it is small.", "Where the asymmetry is near 1, Vzz's sign and axis say little.", "The remaining notes are on the crystal's structure and ground state.", "The crystal lies 67 meV per atom above another structure of this formula, one built by analogy with a form of Zr₃AlN, in space group Cmcm."]}, "run_times": {"this_property": ["r²SCAN single point with electric field gradients (10 atoms, 2,178 k-points): 14 s on 16 vCPUs (AMD EPYC).", "r²SCAN single point with electric field gradients (10 atoms, 1,008 k-points): 26 s on 4 vCPUs (AMD EPYC).", "r²SCAN single point (10 atoms, 448 k-points): 21 s on 4 vCPUs (AMD EPYC).", "Together these used 6.9 vCPU-minutes."]}}